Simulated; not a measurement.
{"material": "amorphous Mg₀.₉Y₀.₁O₁.₀₅ on 4H-SiC", "family": "amorphous insulators on GaN and silicon carbide", "design": {"channel": "4H-SiC", "host": "Mg", "guest": "Y", "share": 0.1, "nitrogen": 0}, "what": "one cell of amorphous Mg₀.₉Y₀.₁O₁.₀₅", "formula": "Mg56Y6O65", "method": "Quenched from the melt with the learned potential PET-MAD, which also gave the vibrations, and relaxed with its cell in r²SCAN (our DFT code). The gap with vibrations is from one snapshot, so its difference from the gap at rest is noisy. A gap is at Γ. It passes over one filled level for every 20 anions, and up to as many empty ones that are spread over fewer than ten atoms. The optical permittivity is from r²SCAN in VASP.", "check_against_measurements": {"summary": "Barriers for holes were compared with 18 photoemission values from three groups, mostly of simple oxides on GaN. A change of insulator within one group's values was 0.63 eV off, against 1.03 eV for predicting no change, but among the metal oxides alone it was hardly better than predicting no change. Barriers for electrons failed the same check (1.6 eV off, no better than no change), and oxynitrides, the interface's own dipole and the other properties are unchecked.", "properties": {"barrier for holes": {"bar": "missed, with an error in a change of 0.63 eV, where 0.5 was allowed and predicting no change gives 1.03", "least_change_taken_as_resolved": "0.65 eV"}}, "failed": {"barrier for electrons": "an error in a change of 1.63 eV, against a bar of 0.50 and 1.60 for predicting no change"}}, "known_limit": "Against 12 measured cases on GaN and SiC, ten of this method's conduction edges were within about 0.8 eV, as often high as low. MgO's was about 3 eV too low, and that of an oxide of Al and Ti 1.5 eV too high. So a change in the barrier for electrons between insulators was no better than predicting none.", "caveats": ["By our own rule, a cell is partly crystallised if its cations' strongest Bragg peak is over half a perfect crystal's. Glassy ones have 0.15 to 0.4 of it, and some lie between.", "The hybrid's gaps of these glasses can miss those of real films by about 2 eV either way. Silica's is 9.9 eV against a measured 8.9 (Afanas'ev and Stesmans, 2000), and MgO's barriers on GaN are 2.3 eV for holes and 0.1 for electrons, against a measured 1.2 and 2.8 (Supardan and colleagues, 2019)."], "quench_ps": 13.8, "partly_crystallised": false, "density_g_cm3": 3.156, "optical_permittivity_zz": 2.99, "gap_ev": {"r2scan": 3.314, "hse06": 4.265, "dielectric_dependent_pbe0": 5.773, "dielectric_dependent_pbe0_with_vibrations": 5.543}, "cations": {"Mg": {"anions_around": 4.518, "median_bond_angstrom": 2.024}, "Y": {"anions_around": 6.0, "median_bond_angstrom": 2.258}}, "largest_force_left_ev_angstrom": 0.024, "structure_from_learned_potential": {"lattice_angstrom": [[11.565, 0.0, 0.0], [0.0, 11.565, 0.0], [0.0, 0.0, 11.565]], "sites_fractional": [["O", 0.4211, 0.2547, 0.5846], ["O", 0.2457, 0.794, 0.6083], ["Mg", 0.0766, 0.2318, 0.7769], ["O", 0.2574, 0.3775, 0.9932], ["O", 0.8836, 0.5509, 0.311], ["Mg", 0.0181, 0.3268, 0.4161], ["O", 0.1817, 0.1435, 0.1137], ["Mg", 0.8217, 0.6955, 0.3935], ["O", 0.4138, 0.9511, 0.9727], ["Mg", 0.9163, 0.8813, 0.0363], ["O", 0.3845, 0.9977, 0.2199], ["Mg", 0.5005, 0.1026, 0.9583], ["O", 0.7196, 0.358, 0.9306], ["Mg", 0.5685, 0.7403, 0.3487], ["O", 0.1759, 0.9218, 0.3651], ["Mg", 0.9341, 0.422, 0.2016], ["O", 0.3286, 0.296, 0.2474], ["Mg", 0.1761, 0.93, 0.6956], ["Mg", 0.7566, 0.5897, 0.7147], ["O", 0.8134, 0.4184, 0.7168], ["Mg", 0.6711, 0.3015, 0.0778], ["Mg", 0.4057, 0.4163, 0.6223], ["Mg", 0.7302, 0.002, 0.0033], ["Mg", 0.7598, 0.9349, 0.2852], ["O", 0.7839, 0.344, 0.2045], ["Y", 0.4303, 0.8594, 0.6365], ["Mg", 0.0984, 0.3752, 0.0338], ["Mg", 0.3441, 0.6189, 0.5028], ["O", 0.6331, 0.9552, 0.1485], ["Mg", 0.3209, 0.2335, 0.069], ["Mg", 0.2288, 0.6865, 0.7474], ["O", 0.6547, 0.7449, 0.674], ["O", 0.3736, 0.4493, 0.4421], ["Y", 0.0266, 0.8634, 0.2579], ["O", 0.6305, 0.5701, 0.8305], ["O", 0.4756, 0.7297, 0.4901], ["Y", 0.0042, 0.5913, 0.8799], ["O", 0.8482, 0.8111, 0.1899], ["Mg", 0.689, 0.8756, 0.5774], ["Mg", 0.6767, 0.5168, 0.9818], ["O", 0.7575, 0.6111, 0.0939], ["Mg", 0.4781, 0.3554, 0.1999], ["Mg", 0.9241, 0.6482, 0.1276], ["O", 0.0349, 0.4747, 0.5027], ["Mg", 0.7283, 0.2711, 0.3495], ["Mg", 0.251, 0.9723, 0.1196], ["O", 0.9826, 0.4929, 0.0552], ["O", 0.5443, 0.7435, 0.1846], ["O", 0.8837, 0.6852, 0.7648], ["O", 0.0117, 0.2777, 0.9303], ["O", 0.2189, 0.8519, 0.8471], ["O", 0.4656, 0.086, 0.4233], ["Mg", 0.3137, 0.318, 0.8415], ["Mg", 0.6025, 0.7439, 0.8348], ["Mg", 0.1574, 0.4703, 0.631], ["O", 0.0862, 0.598, 0.7078], ["O", 0.6362, 0.5797, 0.3686], ["O", 0.7288, 0.108, 0.3144], ["O", 0.5815, 0.4599, 0.122], ["Mg", 0.453, 0.5737, 0.8052], ["O", 0.7105, 0.8313, 0.9397], ["Mg", 0.8224, 0.2731, 0.6177], ["O", 0.4439, 0.4051, 0.7937], ["Mg", 0.6952, 0.0649, 0.7364], ["Mg", 0.141, 0.7863, 0.9906], ["Mg", 0.2941, 0.0232, 0.8559], ["O", 0.8477, 0.3168, 0.4587], ["Mg", 0.8909, 0.1142, 0.2644], ["Mg", 0.4669, 0.8828, 0.1242], ["O", 0.1191, 0.0728, 0.8199], ["Mg", 0.4832, 0.6015, 0.1258], ["O", 0.5605, 0.3057, 0.3433], ["O", 0.2196, 0.6413, 0.3897], ["O", 0.5724, 0.4808, 0.5971], ["O", 0.332, 0.5491, 0.1807], ["O", 0.0245, 0.1824, 0.3334], ["O", 0.5775, 0.9835, 0.6382], ["O", 0.8221, 0.9428, 0.6625], ["Mg", 0.5354, 0.133, 0.571], ["O", 0.3207, 0.0199, 0.681], ["Mg", 0.8618, 0.313, 0.8532], ["Mg", 0.8602, 0.4791, 0.4779], ["Mg", 0.279, 0.171, 0.6127], ["Mg", 0.6961, 0.7704, 0.1022], ["O", 0.6536, 0.0998, 0.8949], ["O", 0.8748, 0.0479, 0.1068], ["O", 0.0843, 0.9252, 0.0858], ["Mg", 0.6203, 0.6378, 0.545], ["Mg", 0.3203, 0.0162, 0.3747], ["O", 0.4347, 0.6252, 0.9691], ["Mg", 0.9615, 0.6528, 0.613], ["O", 0.1884, 0.6313, 0.9186], ["O", 0.3133, 0.5548, 0.6593], ["Mg", 0.5453, 0.4493, 0.4325], ["O", 0.67, 0.2111, 0.6493], ["O", 0.9171, 0.1968, 0.7301], ["O", 0.3548, 0.1723, 0.9113], ["Mg", 0.3898, 0.2565, 0.4153], ["Mg", 0.2936, 0.5406, 0.0113], ["O", 0.9874, 0.751, 0.4658], ["Mg", 0.2681, 0.4557, 0.3046], ["O", 0.9211, 0.9748, 0.3682], ["O", 0.2874, 0.7992, 0.0989], ["Mg", 0.0568, 0.5816, 0.3586], ["O", 0.803, 0.615, 0.5465], ["Y", 0.0313, 0.0931, 0.995], ["Mg", 0.1605, 0.785, 0.4689], ["Y", 0.5486, 0.0979, 0.2548], ["Mg", 0.9236, 0.9075, 0.523], ["Mg", 0.1738, 0.224, 0.2677], ["Mg", 0.0852, 0.0596, 0.4381], ["Y", 0.6224, 0.3675, 0.7563], ["Mg", 0.9581, 0.0327, 0.7357], ["O", 0.2011, 0.3114, 0.6998], ["O", 0.0713, 0.6868, 0.219], ["Mg", 0.3607, 0.786, 0.9327], ["Mg", 0.2433, 0.6893, 0.2218], ["O", 0.0533, 0.9889, 0.5928], ["O", 0.0977, 0.3996, 0.2731], ["O", 0.4367, 0.7482, 0.7832], ["Mg", 0.7138, 0.5143, 0.228], ["O", 0.7093, 0.8257, 0.4122], ["O", 0.9051, 0.9698, 0.8898], ["O", 0.9766, 0.736, 0.9873], ["O", 0.5184, 0.2158, 0.101], ["O", 0.2326, 0.1587, 0.4384], ["Mg", 0.8292, 0.8353, 0.8106]]}, "structure_after_r2scan": {"lattice_angstrom": [[11.714, -0.027, -0.143], [-0.027, 11.681, -0.114], [-0.143, -0.114, 11.288]], "sites_fractional": [["O", 0.4193, 0.2611, 0.593], ["O", 0.2497, 0.7945, 0.6024], ["Mg", 0.0825, 0.2342, 0.7927], ["O", 0.2511, 0.3727, 0.9869], ["O", 0.8831, 0.5409, 0.305], ["Mg", 0.0164, 0.3239, 0.401], ["O", 0.1879, 0.1302, 0.1133], ["Mg", 0.8117, 0.6924, 0.3801], ["O", 0.4305, 0.9454, 0.9643], ["Mg", 0.8978, 0.8684, 0.0057], ["O", 0.3855, 0.9948, 0.2293], ["Mg", 0.5017, 0.0987, 0.9584], ["O", 0.7182, 0.3581, 0.9261], ["Mg", 0.5652, 0.7432, 0.3503], ["O", 0.1742, 0.9254, 0.3471], ["Mg", 0.9216, 0.4138, 0.1863], ["O", 0.3332, 0.2942, 0.2439], ["Mg", 0.177, 0.931, 0.6926], ["Mg", 0.7686, 0.595, 0.7205], ["O", 0.8242, 0.4275, 0.7223], ["Mg", 0.6801, 0.2584, 0.0506], ["Mg", 0.408, 0.4246, 0.6195], ["Mg", 0.718, 0.9928, 0.0268], ["Mg", 0.7563, 0.9317, 0.2941], ["O", 0.7762, 0.3312, 0.1923], ["Y", 0.4285, 0.869, 0.6445], ["Mg", 0.1001, 0.3745, 0.0534], ["Mg", 0.3421, 0.6312, 0.5077], ["O", 0.6277, 0.9469, 0.1641], ["Mg", 0.3151, 0.2285, 0.0655], ["Mg", 0.2232, 0.6867, 0.7434], ["O", 0.6785, 0.7612, 0.6852], ["O", 0.3756, 0.4535, 0.4397], ["Y", 0.0086, 0.8586, 0.2434], ["O", 0.6367, 0.5763, 0.8317], ["O", 0.4797, 0.7372, 0.4977], ["Y", 0.0055, 0.5927, 0.8784], ["O", 0.8323, 0.7875, 0.2182], ["Mg", 0.6821, 0.8926, 0.5797], ["Mg", 0.6643, 0.5076, 0.9863], ["O", 0.7529, 0.6035, 0.0929], ["Mg", 0.4882, 0.3441, 0.1962], ["Mg", 0.9182, 0.6379, 0.1292], ["O", 0.0446, 0.4682, 0.4879], ["Mg", 0.7278, 0.2708, 0.3471], ["Mg", 0.2363, 0.9643, 0.1523], ["O", 0.9742, 0.487, 0.0423], ["O", 0.5373, 0.7409, 0.1832], ["O", 0.894, 0.6981, 0.7651], ["O", 0.01, 0.2679, 0.9504], ["O", 0.2239, 0.8514, 0.8427], ["O", 0.4663, 0.0909, 0.4346], ["Mg", 0.323, 0.3187, 0.8377], ["Mg", 0.6112, 0.7469, 0.8412], ["Mg", 0.1585, 0.468, 0.6274], ["O", 0.0844, 0.5957, 0.6998], ["O", 0.6399, 0.5881, 0.3668], ["O", 0.7288, 0.1072, 0.3183], ["O", 0.5683, 0.4653, 0.1259], ["Mg", 0.4561, 0.5794, 0.8008], ["O", 0.7256, 0.8338, 0.9508], ["Mg", 0.8277, 0.2789, 0.6207], ["O", 0.4506, 0.4108, 0.7962], ["Mg", 0.7055, 0.0796, 0.7529], ["Mg", 0.1422, 0.7892, 0.988], ["Mg", 0.2938, 0.0231, 0.8612], ["O", 0.8511, 0.3181, 0.4567], ["Mg", 0.8864, 0.1078, 0.2645], ["Mg", 0.4594, 0.8811, 0.1278], ["O", 0.1225, 0.0733, 0.8215], ["Mg", 0.4704, 0.6001, 0.127], ["O", 0.5635, 0.3098, 0.3511], ["O", 0.2192, 0.6461, 0.3891], ["O", 0.572, 0.4955, 0.5972], ["O", 0.318, 0.5522, 0.1735], ["O", 0.0245, 0.1766, 0.3248], ["O", 0.5773, 0.994, 0.6605], ["O", 0.8211, 0.9593, 0.6494], ["Mg", 0.5337, 0.1403, 0.5868], ["O", 0.3175, 0.0237, 0.6774], ["Mg", 0.8699, 0.3244, 0.8634], ["Mg", 0.8698, 0.48, 0.4758], ["Mg", 0.2769, 0.1765, 0.6136], ["Mg", 0.6923, 0.7597, 0.1125], ["O", 0.666, 0.1124, 0.9242], ["O", 0.8713, 0.0181, 0.1118], ["O", 0.0833, 0.9216, 0.0819], ["Mg", 0.6298, 0.651, 0.5498], ["Mg", 0.3209, 0.0211, 0.3844], ["O", 0.4263, 0.6243, 0.965], ["Mg", 0.9625, 0.6642, 0.6115], ["O", 0.1849, 0.6349, 0.9157], ["O", 0.3138, 0.5578, 0.6625], ["Mg", 0.5455, 0.4617, 0.4285], ["O", 0.675, 0.2183, 0.6583], ["O", 0.9239, 0.2033, 0.7335], ["O", 0.3616, 0.1722, 0.907], ["Mg", 0.3954, 0.2627, 0.4174], ["Mg", 0.2887, 0.5366, 0.0001], ["O", 0.9884, 0.751, 0.462], ["Mg", 0.2691, 0.4532, 0.2963], ["O", 0.92, 0.9739, 0.3661], ["O", 0.2877, 0.8036, 0.1005], ["Mg", 0.0545, 0.5906, 0.3617], ["O", 0.8081, 0.6148, 0.5451], ["Y", 0.029, 0.0807, 0.9956], ["Mg", 0.1587, 0.7925, 0.4598], ["Y", 0.5471, 0.0938, 0.2636], ["Mg", 0.9197, 0.9048, 0.5177], ["Mg", 0.1765, 0.2176, 0.2646], ["Mg", 0.0821, 0.0554, 0.4302], ["Y", 0.6267, 0.3812, 0.7503], ["Mg", 0.9631, 0.039, 0.7259], ["O", 0.1989, 0.312, 0.7025], ["O", 0.0662, 0.685, 0.2201], ["Mg", 0.3633, 0.7858, 0.9309], ["Mg", 0.2354, 0.6898, 0.2175], ["O", 0.055, 0.9822, 0.5859], ["O", 0.096, 0.3819, 0.2441], ["O", 0.4508, 0.7519, 0.7824], ["Mg", 0.7074, 0.5074, 0.2249], ["O", 0.704, 0.8271, 0.4215], ["O", 0.9113, 0.9659, 0.8713], ["O", 0.979, 0.731, 0.9993], ["O", 0.5246, 0.2048, 0.1042], ["O", 0.2316, 0.1597, 0.4369], ["Mg", 0.8179, 0.8424, 0.7822]]}, "run_times": ["r²SCAN and HSE06 on the channel's crystal in our DFT code (8 atoms): 8 s on 16 vCPUs (Intel Xeon).", "melt, quench and vibrations of the glass with PET-MAD, 6 runs (127 atoms): 1,212 to 2,663 s each on 4 vCPUs (AMD EPYC, Intel Xeon).", "r²SCAN relaxation of the glass in our DFT code, 6 runs (127 atoms): 217 to 821 s each on 16 vCPUs (Intel Xeon).", "levels of the glass in our DFT code, once with HSE06 and twice with dielectric-dependent PBE0, 6 runs (127 atoms): 315 to 1,377 s each on 16 vCPUs (AMD EPYC, Intel Xeon).", "melt and quench of the insulator on the channel with PET-MAD, 10 runs (299 atoms): 959 to 2,283 s each on 16 vCPUs (AMD EPYC, Intel Xeon).", "r²SCAN relaxation of the stack in our DFT code, 10 runs (395 atoms): 210 to 557 s each on 16 vCPUs (AMD EPYC, Intel Xeon)."]}